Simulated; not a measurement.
{"material": "amorphous SiO₂/largely crystalline HfO₂ with an oxide layer of 50% Ta and 50% Y", "family": "dipole layers between amorphous silica and largely crystalline hafnia", "design": {"dopant": "Y", "codopant": "Ta", "share": 50}, "added_cations_1e14_per_cm2": {"Ta": 3.63, "Y": 3.63}, "method": "Learned potentials made this structure. NEP89 quenched the two films, and PET-MAD relaxed them, and then, with every mass set to 25 u, melted the middle of the stack at 5000 K, held it at 3200 K for 4.5 ps, cooled it to 1400 K in 9 ps and then to 100 K, and relaxed it. r²SCAN at 500 eV (PAW, Γ point, dipole correction) then relaxed it for up to 12 steps, towards 0.12 eV/Å. Atoms tagged 0 stayed where the potentials put them, and those tagged 2 moved as one body. The undoped stacks' and crystalline oxides' values were calculated beforehand in the DFT code, with the same PAW files. A threshold shift is the vacuum step of a blank, which is the same stack with a layer of HfO₂, less this stack's.", "check_against_measurements": "This method missed its check: for six elements, differences between mean shifts were 0.32 V off, where 0.25 was allowed and predicting no change gives 0.44. That supports a large change's direction, and not its size. The other quantities are unchecked. Measured with Y alone, in other stacks: −0.14 V for 0.1 nm of its oxide, and −0.22 V for 0.7 nm (Zheng et al., IEEE Transactions on Electron Devices, 2022).", "limits": "There is no silicon channel, gate metal or fixed charge, and the layer was put at the interface by hand. The potentials have no explicit long-range electrostatics. PET-MAD's energies favour large dipoles more than r²SCAN's do, so it probably exaggerates differences between layers. The slab's free faces can set its gap. The melt's height is fixed by an assumed volume for each oxide, which the added thickness mostly repeats.", "note": "This is one small glass. Its step scatters from glass to glass by 0.6 to 1.2 V, depending on the layer, so only the mean of many is a prediction. A state's shares are as the DFT code divides it among the atoms, and another division would give other shares.", "zero_of_the_shifts": "The blank only adds HfO₂ to HfO₂, which should shift nothing, yet its vacuum step lies 0.26 ± 0.05 V from that of the stack with no layer, for an unknown cause. So the zero of these shifts is unsure by about that much, and those from the blank were mostly more negative than the measured ones. This layer's mean shift is negative from the blank and positive from the stack with no layer, so the calculation doesn't show which way it moves a threshold.", "threshold_shift_of_all_cells_V": {"mean": -0.255, "standard_error": 0.076, "cells": 125, "mean_from_the_stack_with_no_layer": 0.014}, "r2SCAN": {"vacuum_step_hafnia_less_silica_eV": -0.406, "slab_gap_eV": 3.988, "highest_filled_state_shares": {"O": 0.96, "Si": 0.0, "Hf": 0.04, "Ta": 0.0, "Y": 0.0}, "lowest_empty_state_shares": {"O": 0.41, "Si": 0.01, "Hf": 0.07, "Ta": 0.49, "Y": 0.03}, "threshold_shift_V": -1.178, "largest_force_left_eV_per_angstrom": 1.039, "dopants": {"Ta": {"effective_coordination_number": 4.54, "oxygen_bond_angstrom": 1.912, "share_of_its_oxygens_on_Si": 0.28, "share_of_its_oxygens_on_Hf": 0.33}, "Y": {"effective_coordination_number": 5.46, "oxygen_bond_angstrom": 2.26, "share_of_its_oxygens_on_Si": 0.14, "share_of_its_oxygens_on_Hf": 0.55}}, "Si_O_Si_bridges": 45, "oxygens_on_one_Si": 6, "O_O_bonds": 0}, "structure_from_the_learned_potentials": {"cell_angstrom": [10.5, 10.5, 29.0], "elements": "O O Si O O O O Si O O O Si O O O Si O Si Si O O O O O O O Si O Si Si O O O Si O O Si O Si O Si O O O O Si O O Si O Si O O O O Si O O Si O O Si Si O O Si Si O Si Si O O O Hf O Hf O Hf Hf Hf Hf Hf O O O O O Hf O O O O O O O Hf O Hf O Hf O Hf O O Hf O Hf O Hf O O O Hf O O O O Hf O O O O O Hf O Hf Hf O O O Hf O Hf O O O O Hf O Hf O O O O O Ta O O O Ta O Y Y O O O O O O O Ta O Y O Ta Y O O", "tags": "011101100111100111110100110110010101000001100110000011000111101100001101111222121222221211121211222122211122121111222122121211211211111122222121111111111111111111111111", "positions_angstrom": [[8.967, 6.445, 8.06], [10.118, 10.476, 13.297], [2.328, 2.619, 11.5], [5.014, 6.565, 9.757], [9.405, 0.626, 7.946], [9.927, 5.455, 15.091], [9.199, 4.993, 10.163], [9.169, 3.607, 6.191], [5.308, 5.463, 5.233], [2.217, 5.593, 14.216], [7.669, 9.109, 12.154], [7.391, 7.573, 11.679], [3.194, 7.525, 11.313], [7.286, 8.563, 7.824], [1.901, 3.538, 7.473], [0.418, 0.141, 11.94], [7.78, 10.448, 9.85], [2.035, 4.325, 8.879], [9.313, 10.358, 9.339], [2.909, 9.602, 9.684], [4.008, 9.13, 7.313], [3.62, 4.678, 8.986], [6.119, 5.39, 7.665], [0.86, 5.498, 8.734], [5.641, 0.142, 11.183], [7.772, 1.275, 12.172], [3.455, 10.267, 8.308], [7.958, 3.92, 12.069], [2.724, 9.058, 11.201], [6.698, 5.622, 6.113], [3.082, 10.198, 5.151], [10.165, 0.485, 10.532], [2.336, 0.606, 7.485], [7.244, 10.454, 11.37], [7.866, 4.524, 5.766], [1.425, 1.42, 12.045], [9.377, 0.523, 6.32], [7.292, 7.122, 5.758], [1.704, 3.716, 5.871], [3.676, 7.601, 5.018], [1.979, 0.696, 5.89], [1.19, 9.24, 11.622], [5.843, 7.282, 12.042], [3.804, 6.419, 7.197], [4.608, 0.813, 8.831], [3.44, 4.766, 13.532], [6.187, 2.54, 10.463], [8.884, 2.026, 5.867], [8.414, 7.812, 8.735], [9.402, 3.874, 7.776], [4.685, 5.792, 8.388], [0.396, 0.261, 5.742], [1.724, 3.458, 10.239], [2.484, 3.505, 12.92], [2.661, 4.949, 5.308], [9.754, 5.168, 8.681], [0.123, 4.007, 5.509], [10.456, 4.881, 12.447], [6.977, 2.687, 11.9], [4.167, 5.334, 12.191], [7.633, 7.471, 10.095], [7.172, 8.71, 6.19], [9.033, 5.089, 11.754], [3.74, 2.009, 11.049], [8.358, 9.813, 5.821], [4.127, 9.036, 5.696], [3.829, 6.07, 5.614], [2.122, 2.226, 5.314], [4.55, 6.652, 11.314], [5.02, 1.38, 10.304], [5.762, 9.239, 5.524], [9.664, 8.795, 9.044], [0.261, 4.537, 20.316], [7.097, 3.318, 18.403], [0.183, 1.383, 16.507], [3.794, 9.483, 22.448], [0.292, 5.602, 23.928], [2.041, 1.646, 23.551], [3.883, 8.253, 18.405], [7.29, 4.239, 22.458], [5.634, 5.929, 19.914], [2.042, 6.899, 23.556], [9.032, 5.649, 21.976], [7.294, 8.047, 23.982], [9.03, 0.398, 21.965], [0.292, 8.044, 23.978], [3.742, 9.709, 20.223], [0.292, 4.236, 22.453], [7.214, 9.799, 20.369], [4.191, 1.276, 15.088], [7.258, 1.759, 19.867], [5.545, 8.368, 22.167], [7.352, 7.048, 20.231], [2.041, 5.648, 21.972], [2.057, 9.824, 18.121], [0.242, 8.491, 18.612], [7.289, 2.794, 23.98], [7.291, 9.485, 22.448], [9.038, 3.122, 22.164], [9.057, 5.749, 19.77], [9.041, 8.369, 22.164], [0.291, 9.484, 22.449], [7.286, 0.352, 23.922], [2.279, 4.594, 18.299], [7.284, 8.58, 18.837], [0.365, 9.799, 20.257], [9.038, 1.648, 23.55], [5.54, 3.122, 22.166], [2.087, 0.575, 19.823], [5.543, 5.651, 21.974], [0.403, 1.795, 19.611], [7.282, 4.431, 20.24], [0.451, 3.082, 17.836], [5.792, 7.255, 18.27], [3.793, 0.349, 23.921], [2.043, 3.119, 22.161], [0.292, 2.792, 23.973], [9.089, 0.869, 19.76], [5.539, 0.399, 21.962], [3.792, 8.043, 23.978], [5.383, 2.084, 18.24], [2.042, 8.369, 22.164], [7.899, 5.212, 17.896], [5.543, 6.898, 23.561], [3.861, 6.972, 19.951], [3.802, 3.271, 18.844], [5.54, 1.645, 23.551], [0.168, 7.065, 20.082], [3.772, 4.511, 20.415], [0.284, 0.351, 23.921], [5.489, 0.627, 19.812], [6.513, 3.641, 16.244], [1.918, 5.847, 19.905], [8.964, 2.562, 18.184], [3.761, 1.767, 20.214], [9.955, 2.759, 14.1], [7.289, 5.602, 23.938], [9.041, 6.899, 23.56], [3.789, 2.791, 23.98], [3.792, 4.235, 22.455], [2.039, 0.396, 21.968], [3.81, 7.027, 16.714], [3.792, 5.601, 23.93], [2.68, 9.471, 15.136], [1.945, 7.325, 18.433], [0.526, 4.222, 14.196], [1.302, 3.751, 15.942], [5.882, 2.824, 13.096], [5.29, 4.656, 18.33], [5.718, 2.523, 14.957], [10.335, 5.12, 17.774], [9.215, 0.968, 14.91], [5.692, 5.879, 16.412], [0.085, 7.623, 16.585], [8.935, 7.41, 18.356], [8.389, 6.48, 12.317], [4.482, 4.375, 14.726], [5.538, 9.716, 18.331], [7.542, 6.882, 15.849], [2.368, 2.014, 18.067], [4.13, 9.969, 14.154], [7.038, 1.279, 15.07], [2.161, 0.694, 16.367], [5.428, 8.88, 14.56], [9.111, 6.306, 16.627], [1.85, 6.072, 16.504], [8.969, 9.913, 18.376], [3.569, 9.834, 12.351]]}, "structure_after_r2SCAN": {"cell_angstrom": [10.5, 10.5, 29.0], "elements": "O O Si O O O O Si O O O Si O O O Si O Si Si O O O O O O O Si O Si Si O O O Si O O Si O Si O Si O O O O Si O O Si O Si O O O O Si O O Si O O Si Si O O Si Si O Si Si O O O Hf O Hf O Hf Hf Hf Hf Hf O O O O O Hf O O O O O O O Hf O Hf O Hf O Hf O O Hf O Hf O Hf O O O Hf O O O O Hf O O O O O Hf O Hf Hf O O O Hf O Hf O O O O Hf O Hf O O O O O Ta O O O Ta O Y Y O O O O O O O Ta O Y O Ta Y O O", "tags": "011101100111100111110100110110010101000001100110000011000111101100001101111222121222221211121211222122211122121111222122121211211211111122222121111111111111111111111111", "positions_angstrom": [[8.967, 6.445, 8.06], [10.132, 10.566, 13.328], [2.311, 2.583, 11.437], [5.042, 6.591, 9.723], [9.405, 0.626, 7.946], [9.976, 5.721, 14.678], [8.983, 4.932, 10.051], [9.169, 3.607, 6.191], [5.308, 5.463, 5.233], [2.132, 5.765, 13.849], [7.646, 9.122, 12.171], [7.371, 7.59, 11.672], [3.168, 7.498, 11.236], [7.286, 8.563, 7.824], [1.901, 3.538, 7.473], [0.422, 0.127, 11.958], [7.793, 10.499, 9.888], [2.029, 4.319, 8.875], [9.314, 10.376, 9.352], [2.885, 9.627, 9.69], [4.008, 9.13, 7.313], [3.608, 4.697, 8.996], [6.119, 5.39, 7.665], [0.86, 5.498, 8.734], [5.626, 0.122, 11.179], [7.714, 1.289, 12.249], [3.455, 10.267, 8.308], [7.818, 3.972, 12.064], [2.704, 9.038, 11.201], [6.698, 5.622, 6.113], [3.082, 10.198, 5.151], [10.186, 0.486, 10.542], [2.336, 0.606, 7.485], [7.228, 10.474, 11.396], [7.866, 4.524, 5.766], [1.469, 1.373, 12.05], [9.377, 0.523, 6.32], [7.292, 7.122, 5.758], [1.704, 3.716, 5.871], [3.676, 7.601, 5.018], [1.979, 0.696, 5.89], [1.17, 9.211, 11.643], [5.816, 7.3, 12.039], [3.804, 6.419, 7.197], [4.608, 0.813, 8.831], [3.34, 4.812, 13.371], [6.175, 2.523, 10.486], [8.884, 2.026, 5.867], [8.414, 7.812, 8.735], [9.402, 3.874, 7.776], [4.685, 5.792, 8.388], [0.396, 0.261, 5.742], [1.694, 3.382, 10.167], [2.402, 3.537, 12.792], [2.661, 4.949, 5.308], [9.754, 5.168, 8.681], [0.123, 4.007, 5.509], [10.444, 4.832, 12.091], [6.88, 2.699, 11.966], [4.187, 5.296, 12.062], [7.598, 7.522, 10.085], [7.172, 8.71, 6.19], [8.931, 5.072, 11.641], [3.733, 1.997, 11.018], [8.358, 9.813, 5.821], [4.127, 9.036, 5.696], [3.829, 6.07, 5.614], [2.122, 2.226, 5.314], [4.544, 6.662, 11.266], [5.02, 1.366, 10.305], [5.762, 9.239, 5.524], [9.65, 8.808, 9.06], [0.017, 4.98, 19.727], [6.897, 3.792, 17.854], [-0.1, 1.679, 16.249], [3.54, 9.949, 21.866], [0.038, 6.068, 23.345], [1.787, 2.112, 22.969], [3.621, 8.653, 17.767], [7.035, 4.705, 21.876], [5.397, 6.38, 19.322], [1.788, 7.365, 22.974], [8.778, 6.115, 21.394], [7.04, 8.513, 23.4], [8.776, 0.864, 21.382], [0.038, 8.511, 23.396], [3.497, 10.171, 19.664], [0.038, 4.702, 21.871], [6.977, 10.264, 19.775], [4.003, 1.351, 14.885], [6.925, 2.205, 19.241], [5.291, 8.835, 21.585], [7.104, 7.531, 19.654], [1.787, 6.114, 21.39], [1.789, 10.256, 17.588], [0.01, 8.955, 18.033], [7.035, 3.26, 23.398], [7.037, 9.951, 21.866], [8.784, 3.589, 21.582], [8.805, 6.231, 19.222], [8.787, 8.835, 21.582], [0.037, 9.95, 21.867], [7.032, 0.818, 23.34], [2.019, 4.99, 17.779], [7.042, 9.034, 18.242], [0.086, 10.248, 19.673], [8.783, 2.114, 22.968], [5.286, 3.588, 21.584], [1.864, 1.006, 19.264], [5.289, 6.117, 21.392], [0.169, 2.235, 19.184], [7.031, 4.902, 19.694], [0.246, 3.473, 17.469], [5.58, 7.69, 17.655], [3.539, 0.815, 23.339], [1.789, 3.585, 21.579], [0.038, 3.258, 23.391], [8.819, 1.314, 19.196], [5.285, 0.865, 21.38], [3.538, 8.51, 23.396], [5.123, 2.529, 17.375], [1.788, 8.835, 21.582], [7.703, 5.701, 17.417], [5.289, 7.364, 22.978], [3.632, 7.428, 19.34], [3.585, 3.729, 18.226], [5.286, 2.111, 22.969], [-0.08, 7.523, 19.503], [3.557, 4.966, 19.813], [0.03, 0.817, 23.338], [5.228, 1.034, 19.223], [6.677, 4.036, 15.737], [1.68, 6.3, 19.334], [8.759, 3.018, 17.78], [3.608, 2.243, 19.598], [9.688, 2.957, 13.928], [7.034, 6.068, 23.356], [8.786, 7.365, 22.978], [3.534, 3.257, 23.398], [3.538, 4.702, 21.872], [1.785, 0.862, 21.386], [3.551, 7.27, 16.242], [3.538, 6.067, 23.348], [2.575, 9.635, 15.06], [1.687, 7.754, 17.86], [0.403, 4.303, 13.904], [1.262, 3.806, 15.548], [5.778, 2.784, 13.135], [5.103, 5.08, 17.735], [5.578, 2.641, 15.043], [10.135, 5.5, 17.219], [8.949, 1.127, 14.759], [5.512, 6.391, 15.791], [-0.142, 8.041, 16.005], [8.696, 7.871, 17.749], [8.388, 6.485, 12.246], [4.297, 4.446, 14.623], [5.265, 10.142, 17.744], [7.469, 7.072, 15.081], [2.136, 2.378, 17.599], [4.106, 9.983, 14.168], [6.771, 1.265, 15.184], [1.9, 1.168, 15.813], [5.211, 8.719, 14.787], [8.948, 6.685, 16.087], [1.59, 6.46, 15.957], [8.691, 10.385, 17.77], [3.578, 9.756, 12.361]]}, "run_times": ["melt and quench of 2 cells with the learned potential PET-MAD, 64 runs (168 atoms): 2,266 to 6,217 s each on 4 vCPUs (AMD EPYC, Intel Xeon).", "r²SCAN relaxation, 128 runs (168 atoms): 132 to 744 s each on 16 vCPUs (AMD EPYC, Intel Xeon).", "HSE06 single point, 4 runs (168 atoms): 416 to 631 s each on 16 vCPUs (AMD EPYC)."]}